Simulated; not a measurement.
{"formula": "Rb3KNp2Se6", "space_group": "C2/m", "property": "Bader charges", "method": {"name": "r²SCAN+rVV10, with Bader's analysis of the density", "program": "our DFT code", "known_error": "In our tests on over 100 crystals, our DFT code's and VASP's mean charges of an element differed by 0.01 e in the median, and by about 0.3 e at most, in perchlorates, where our DFT code's match a calculation with all the electrons."}, "notes": ["A Bader charge is not an oxidation state: in a salt it's usually smaller, and in an alloy it also counts how the atoms share the space.", "Our own script averages the atoms' charges, and gives any maximum of the density on a bond between two like atoms of a non-metal or metalloid to those atoms.", "The values leave out spin–orbit coupling.", "The remaining notes are on the crystal's structure and ground state.", "A partly filled 5f shell has several states in r²SCAN, and a calculation can end in one that is up to 0.1 eV per atom above the lowest, with another gap and another ranking of the magnetic orders.", "The ground state's moments on neptunium are the spins alone, without the orbital moments that spin–orbit coupling brings. The real moments on neptunium, and their order, may be quite different, or they may vanish.", "r²SCAN puts the filled 5f levels of neptunium too high and the empty ones too low, so the real gap may be much wider than r²SCAN's.", "With spin–orbit coupling a gap in r²SCAN+rVV10 is usually too narrow, so it needn't be nearer the real one than the gap without.", "r²SCAN+rVV10 can choose the wrong magnetic order, or give one to a crystal that really has none."], "caution": "The crystal's structure or ground state is in some doubt; see the notes after the results.", "values": {"mean_charges_e": {"Rb": 0.79, "K": 0.78, "Np": 1.92, "Se": -1.17}, "mean_basin_volumes_Å3": {"Rb": 29.4, "K": 20.8, "Np": 21.1, "Se": 39.8}}, "structure": {"cell": {"a": 19.929, "b": 4.303, "c": 9.469, "beta": 106.08}, "sites": [["Rb", "2a", 0, 0, 0], ["Rb", "4i", 0.3461, 0, 0.6675], ["K", "2c", 0, 0, 0.5], ["Np", "4i", 0.3319, 0, 0.1689], ["Se", "4i", 0.1725, 0, 0.6343], ["Se", "4i", 0.1804, 0, 0.0477], ["Se", "4i", 0.4717, 0, 0.2403]], "relaxed_in": "r²SCAN+rVV10", "starting_structure": "a calculated one from the Alexandria database"}, "ground_state": {"method": "r²SCAN+rVV10", "program": "our DFT code", "energy_above_hull_meV_per_atom": 37, "magnetic_order": "antiferromagnetic", "kind_of_order_is_decided_in_this_method": false}, "notes_on_the_results": {"notes": ["The remaining notes are on the crystal's structure and ground state.", "Against the structure on which the magnetic orders were first compared, the lowest one's relaxation strains the crystal by up to 1.9%."]}, "run_times": {"this_property": ["Our DFT code, r²SCAN+rVV10 single point with Bader charges (12 atoms, 288 k-points, spin-polarised): 6.3 min on 16 vCPUs (Intel Xeon)."]}}